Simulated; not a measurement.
{"formula": "LiGaCl4", "space_group": "P2_1/c", "property": "Bader charges", "method": {"name": "r²SCAN, with Bader's analysis of the density", "program": "our DFT code", "known_error": "In our tests on over 100 crystals, our DFT code's and VASP's mean charges of an element differed by 0.01 e in the median, and by about 0.3 e at most, in perchlorates, where our DFT code's match a calculation with all the electrons."}, "notes": ["A Bader charge is not an oxidation state: in a salt it's usually smaller, and in an alloy it also counts how the atoms share the space.", "Our own script averages the atoms' charges, and gives any maximum of the density on a bond between two like atoms of a non-metal or metalloid to those atoms.", "The remaining notes are on the crystal's structure and ground state.", "The gap of a halide in r²SCAN is typically 25 to 35% too narrow, by our tests."], "values": {"mean_charges_e": {"Li": 0.92, "Ga": 1.65, "Cl": -0.64}, "mean_basin_volumes_Å3": {"Li": 3.9, "Ga": 10.9, "Cl": 33.1}}, "structure": {"cell": {"a": 7.026, "b": 6.546, "c": 12.919, "beta": 92.95}, "sites": [["Li", "4e", 0.1488, 0.019, 0.3683], ["Ga", "4e", 0.2987, 0.1734, 0.6021], ["Cl", "4e", 0.0699, 0.1894, 0.1903], ["Cl", "4e", 0.1871, 0.6358, 0.0674], ["Cl", "4e", 0.3096, 0.1819, 0.9509], ["Cl", "4e", 0.432, 0.6767, 0.8086]], "relaxed_in": "r²SCAN", "starting_structure": "a calculated one from the Materials Project"}, "ground_state": {"method": "r²SCAN", "program": "our DFT code", "energy_above_hull_meV_per_atom": 0, "magnetic_order": "none"}, "run_times": {"this_property": ["Our DFT code, r²SCAN single point with Bader charges (24 atoms, 64 k-points): 13 s on 16 vCPUs (AMD EPYC)."]}}